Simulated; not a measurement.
{"formula": "YMn4Si2", "space_group": "Cmmm", "property": "electric field gradients and quadrupole couplings", "method": {"name": "r²SCAN", "program": "dft", "known_error": "In our tests on 74 crystals, none a known magnet or with a U, 83 quadrupole couplings lay typically 10% from the measured ones, but small ones can be far off, and in four salts with nearly degenerate d orbitals Fe's Mössbauer splittings were mostly 1.6 to 3 times too large."}, "notes": ["The gradients are for atoms at rest. Vzz is the tensor's principal value of largest size. A coupling is the size of eQVzz/h, for the isotope's tabulated quadrupole moment Q (Stone, IAEA, INDC(NDS)-0833, 2021). A site's number counts its element's sites in the structure's order.", "The gradients are those of the magnetic state, whose order, uneven filling of the orbitals or slight distortion can give a site a gradient or an asymmetry that the structure's symmetry forbids. Where it makes a site's atoms differ, the largest is given. An NQR line leaves out the hyperfine field of that order, which would split it.", "The remaining notes are on the crystal's structure and ground state.", "r²SCAN can give a metal moments that are too large, or that the real one lacks, and can choose the wrong order.", "r²SCAN's large moments on Mn made several metals' volumes over 5% too large in our tests."], "caution": "Some of these results are doubtful; see the notes after them.", "structure": {"cell": {"a": 3.895, "b": 14.029, "c": 3.99}, "sites": [["Y", "2a", 0, 0, 0], ["Mn", "4i", 0, 0.3134, 0], ["Mn", "4j", 0, 0.1883, 0.5], ["Si", "4j", 0, 0.4143, 0.5]], "relaxed_in": "r²SCAN", "starting_structure": "a calculated one, made by putting other elements into a structure from the Materials Project or the Crystallography Open Database and relaxing it with the learned potential PET-OMat"}, "values": {"sites": {"Y": {"Vzz_1e21_V_per_m2": -1.65, "asymmetry": 0.42}, "Mn1": {"Vzz_1e21_V_per_m2": -2.01, "asymmetry": 0.13, "Vzz_axis": "along c", "isotope": "55Mn", "quadrupole_coupling_size_MHz": 16.0, "highest_NQR_line_MHz": 4.79}, "Mn2": {"Vzz_1e21_V_per_m2": -2.74, "asymmetry": 0.73, "Vzz_axis": "along a", "isotope": "55Mn", "quadrupole_coupling_size_MHz": 21.9, "highest_NQR_line_MHz": 6.06}, "Si": {"Vzz_1e21_V_per_m2": 2.49, "asymmetry": 0.05}}}, "ground_state": {"method": "r²SCAN", "program": "dft", "energy_above_hull_meV_per_atom": 52, "magnetic_order": "antiferromagnetic"}, "notes_on_the_results": {"notes": ["By Löwdin's projections, Mn1's d orbitals hold 5.63 electrons, and dxy + dx²−y² − (dxz + dyz)/2 − dz² is −0.03, with z along the axis of Vzz; Mn2's d orbitals hold 5.77 electrons, and dxy + dx²−y² − (dxz + dyz)/2 − dz² is −0.11, with z along the axis of Vzz. These counts move charge from anions to cations, so they compare only between sites with like neighbours, and to about 0.03 electron. A positive imbalance makes Vzz more positive, but uneven p orbitals, which aren't counted, often outweigh it.", "At Y and Si, a coarser mesh of k-points may change the gradient by up to a quarter, or by 0.04 × 10²¹ V/m² where it is small.", "The remaining notes are on the crystal's structure and ground state.", "The crystal lies 52 meV per atom above another structure of this formula, one built by analogy with a form of YRe₄Si₂, in space group P4_2/mnm."]}, "run_times": {"this_property": ["r²SCAN single point with electric field gradients, 2 runs (14 atoms, spin-polarised): 43 s (420 k-points) and 45 s (864 k-points) on 16 vCPUs (AMD EPYC).", "r²SCAN single point (14 atoms, 486 k-points, spin-polarised): 33 s on 16 vCPUs (AMD EPYC).", "Together these used 32 vCPU-minutes."]}}